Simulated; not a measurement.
{"formula": "VSbF2", "space_group": "C2/m", "property": "Mössbauer parameters", "of": {"nucleus": "121Sb"}, "method": {"name": "r²SCAN+rVV10", "program": "dft", "known_error": "In our tests its isomer shifts missed 16 measured ones by 0.5 mm/s on average, and its quadrupole couplings missed 83 measured ones of various elements, three of them Sb's, by 10% in the median."}, "notes": ["The parameters are for atoms at rest. Velocities are for the γ ray of 37.13 keV. They are calculated without the U, on the structure and in the magnetic order that r²SCAN+U+rVV10 gave. The coupling is eQVzz, for the ground level's tabulated quadrupole moment Q of −543 mb (Stone, IAEA, INDC(NDS)-0833, 2021).", "The hyperfine field rests on the calculated magnetic order, leaves out its orbital and dipolar parts, and isn't given as a value. At Sb in Pd₂MnSb it was 15% too large (Phys. Rev. C 13, OSTI 7362589).", "The isomer shift is against InSb, from the density at the nucleus by a straight line that is fitted to the measured shifts of 16 sites. In our tests that line put InSb itself at +0.47 mm/s, and not at zero. How well it ranks similar crystals hasn't been tested.", "Spin–orbit coupling is left out, which can move the gradients at and beside Sb. In our tests it moved some heavy elements' by next to nothing, and Bi's in Bi₂Se₃ by over half.", "The gradients are those of the magnetic state, whose order, uneven filling of the orbitals or slight distortion can give a site a gradient or an asymmetry that the structure's symmetry forbids.", "The remaining notes are on the crystal's structure and ground state.", "r²SCAN+U+rVV10 can choose the wrong magnetic order, or give one to a crystal that really has none.", "With a U, an order of the d orbitals can distort a crystal far more than it really does."], "caution": "Some of these results are doubtful; see the notes after them.", "values": {"sites": {"Sb": {"isomer_shift_mm_per_s": -3.86, "quadrupole_coupling_mm_per_s": 8.11, "Vzz_1e21_V_per_m2": -18.5, "asymmetry": 0.12, "Vzz_axis": "along c", "contact_hyperfine_field_T": null}}}, "structure": {"cell": {"a": 5.41, "b": 3.229, "c": 8.44, "beta": 91.14}, "sites": [["V", "2a", 0, 0, 0], ["Sb", "2c", 0, 0, 0.5], ["F", "4i", 0.3419, 0, 0.1158]], "relaxed_in": "r²SCAN+U+rVV10 (U = 1 eV on V)", "starting_structure": "a calculated one from the Alexandria database"}, "ground_state": {"method": "r²SCAN+U+rVV10", "program": "dft", "energy_above_hull_meV_per_atom": 294, "magnetic_order": "antiferromagnetic"}, "notes_on_the_results": {"notes": ["At Sb, a coarser mesh of k-points changes the quadrupole coupling by 0.64 mm/s.", "At Sb the calculation gives a contact hyperfine field of zero.", "By Löwdin's projections, Sb's valence shell holds 1.87 s and 3.09 p electrons, of which the p orbital along the axis of Vzz holds 1.22 electrons, and the two across it 0.93 each on average. These counts move charge from anions to cations, so they compare only between sites with like neighbours, and to about 0.03 electron. In our tests such counts followed large changes of a gradient, but not always those of about 10%. In a few test crystals an s electron was worth about −19 mm/s of shift, and a p electron +1.", "The remaining notes are on the crystal's structure and ground state.", "The crystal's relaxation began in space group R-3m with 4 atoms in the primitive cell, and didn't keep that symmetry.", "The electrons with a U may settle in several states, and this is the lowest that a search found in this cell.", "The crystal comes out as a metal with its U, which suits insulators: a U favours moments, and an order of charges or orbitals that would open a gap can be missed."]}, "run_times": {"this_property": ["r²SCAN+rVV10 single point (8 atoms, 60 k-points, spin-polarised): 32 s on 4 vCPUs (AMD EPYC).", "r²SCAN+rVV10 single point, 2 runs (8 atoms, 675 k-points, spin-polarised): 26 to 38 s each on 16 vCPUs (AMD EPYC).", "r²SCAN+rVV10 single point with electric field gradients, 2 runs (8 atoms, spin-polarised): 60 s (1,280 k-points) and 88 s (3,125 k-points) on 16 vCPUs (AMD EPYC).", "Together these used 59 vCPU-minutes."]}}